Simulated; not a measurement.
{"formula": "SrCa3Hf4O12", "space_group": "Pm", "property": "spin–orbit splittings at the band edges", "method": {"name": "r²SCAN with spin–orbit coupling", "program": "dft", "known_error": "In our tests on 11 semiconductors with no atom heavier than tellurium, r²SCAN's split-off energies were typically 5% under the measured ones (in Carrier and Wei, arXiv:cond-mat/0403409), while its gaps are usually too narrow, and its spin splittings have had only one test against measurement (Sakano et al., arXiv:1205.3005)."}, "notes": ["The bands, and so the gap, were made self-consistent with spin–orbit coupling, with no atom moved.", "The remaining notes are on the crystal's structure and ground state.", "The gap in r²SCAN is typically 20 to 30% too narrow, by our tests."], "caution": "Some of these results are doubtful; see the notes after them.", "structure": {"cell": {"a": 5.61, "b": 8.022, "c": 5.752, "beta": 89.91}, "sites": [["Sr", "1a", -0.0015, 0, -0.0039], ["Ca", "1a", 0.4754, 0, 0.5063], ["Ca", "1b", 0.4986, 0.5, 0.415], ["Ca", "1b", 0.9782, 0.5, 0.9064], ["Hf", "2c", 0.4884, 0.2531, 0.9591], ["Hf", "2c", 0.9896, 0.2522, 0.4565], ["O", "1a", 0.5664, 0, 0.9201], ["O", "1a", 0.8894, 0, 0.4405], ["O", "1b", 0.0891, 0.5, 0.4894], ["O", "1b", 0.3858, 0.5, 1.0015], ["O", "2c", 0.1965, 0.2093, 0.7491], ["O", "2c", 0.2914, 0.1982, 0.2582], ["O", "2c", 0.6947, 0.3063, 0.6648], ["O", "2c", 0.7904, 0.3024, 0.1591]], "relaxed_in": "r²SCAN", "starting_structure": "a calculated one from the Materials Project"}, "values": {"r²SCAN_gap_without_the_coupling_eV": 4.97, "r²SCAN_gap_with_the_coupling_eV": 4.89, "valence_top_at": "Γ", "conduction_bottom_at": "Γ", "valence_spin_splitting_meV": 0, "valence_spin_splitting_coefficient_α_eV_Å": 0.11, "conduction_split_off_energy_eV": 0.24, "conduction_spin_splitting_meV": 0, "conduction_spin_splitting_coefficient_α_eV_Å": 0.07}, "ground_state": {"method": "r²SCAN", "program": "dft", "energy_above_hull_meV_per_atom": 8, "magnetic_order": "none"}, "notes_on_the_results": {"notes": ["Without the coupling, the valence edge at Γ has three levels within 89 meV. With it, the second pair of levels there lies 39 meV lower than the first, and the third 153 meV lower. The closest fit to one threefold level has a split-off energy of 110 meV. That doesn't count as a value, since without the coupling another level lies only 99 meV beyond them, and may be among those pairs.", "Without the coupling, the conduction edge at Γ has three levels within 181 meV. With it, the second pair of levels there lies 107 meV higher than the first, and the third 324 meV higher. That fits one threefold level which the crystal field has split, with a split-off energy of 241 meV, though the levels' orbitals weren't examined.", "Spins at the valence edge: the band's two branches lie within 1 meV of each other. Near Γ they part by 2αk, with a linear coefficient α of 0.11 eV Å along [0 1 0] and next to nothing across it. The spins keep mostly to one axis, roughly along [1 0 0]. Their component along it makes up 100% of their squared length, with each direction of k weighted by its splitting squared. Rashba's pattern makes up 49% of the spins' squared length, with the same weights.", "Spins at the conduction edge: the band's two branches lie within 1 meV of each other. Near Γ they part by 2αk, with a linear coefficient α of 0.07 eV Å along [0 1 0], under 0.05 roughly along [0 0 1], and next to nothing at right angles to both. The spins mix Rashba's pattern with Dresselhaus's. Their component along any one axis makes up at most 85% of their squared length, with each direction of k weighted by its splitting squared. Rashba's pattern makes up 25% of the spins' squared length, with the same weights."]}, "run_times": {"this_property": ["r²SCAN+SOC single point with band energies (20 atoms, 36 k-points, with a search for the band edges over many further k-points): 1.9 min on 16 vCPUs (AMD EPYC)."]}}